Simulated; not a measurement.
{"material": "amorphous SiO₂/largely crystalline HfO₂ with an oxide layer of Nb, at 10.9×10¹⁴ cations/cm²", "family": "thinner and thicker dipole layers between amorphous silica and largely crystalline hafnia", "design": {"dopant": "Nb", "codopant": null, "share": 50, "cations": 12}, "added_cations_1e14_per_cm2": {"Nb": 10.88}, "method": "Learned potentials made this structure. NEP89 quenched the two films, and PET-MAD relaxed them, and then, with every mass set to 25 u, melted the middle of the stack at 5000 K, held it at 3200 K for 4.5 ps, cooled it to 1400 K in 9 ps and then to 100 K, and relaxed it. r²SCAN at 500 eV (PAW, Γ point, dipole correction) then relaxed it for up to 12 steps, towards 0.12 eV/Å. Atoms tagged 0 stayed where the potentials put them, and those tagged 2 moved as one body. The undoped stacks' and crystalline oxides' values were calculated beforehand in the DFT code, with the same PAW files. A threshold shift is the vacuum step of a blank, which is the same stack with a layer of HfO₂, less this stack's. The blank's layer has as many cations as this one. What HSE06 adds to the blank is taken from a blank with eight. No cell was tested for whether bonds still join the silica to the hafnia.", "check_against_measurements": "At this dose the method failed its check. With La, Al and Y, mean shifts from the blank were 0.37 V off, where predicting no shift gives 0.29, though the three came out in the measured order. From the stack with no layer, which wasn't the check's zero, they were 0.20 V off. The measured values were interpolated or scaled from other doses, and the other elements and quantities are unchecked at this one. No measured shift was compared for Nb.", "limits": "There is no silicon channel, gate metal or fixed charge, and the layer was put at the interface by hand. The potentials have no explicit long-range electrostatics. PET-MAD's energies favour large dipoles more than r²SCAN's do, so it probably exaggerates differences between layers. The slab's free faces can set its gap. The melt's height is fixed by an assumed volume for each oxide, which the added thickness mostly repeats.", "note": "This is one small glass. Its step scatters from glass to glass by 0.6 to 1.2 V, depending on the layer, so only the mean of many is a prediction. A state's shares are as the DFT code divides it among the atoms, and another division would give other shares.", "zero_of_the_shifts": "The blank only adds HfO₂ to HfO₂, which should shift nothing, yet its vacuum step lies 0.41 ± 0.05 V from that of the stack with no layer, for an unknown cause. So the zero of these shifts is unsure by about that much, and those from the blank were mostly more negative than the measured ones.", "threshold_shift_of_all_cells_V": {"mean": -0.447, "standard_error": 0.063, "cells": 127, "mean_from_the_stack_with_no_layer": -0.03}, "r2SCAN": {"vacuum_step_hafnia_less_silica_eV": -0.778, "slab_gap_eV": 2.767, "highest_filled_state_shares": {"O": 0.95, "Si": 0.0, "Hf": 0.05, "Nb": 0.0}, "lowest_empty_state_shares": {"O": 0.3, "Si": 0.0, "Hf": 0.01, "Nb": 0.68}, "threshold_shift_V": -0.674, "largest_force_left_eV_per_angstrom": 0.071, "dopants": {"Nb": {"effective_coordination_number": 4.72, "oxygen_bond_angstrom": 1.919, "share_of_its_oxygens_on_Si": 0.18, "share_of_its_oxygens_on_Hf": 0.57}}, "Si_O_Si_bridges": 43, "oxygens_on_one_Si": 10, "O_O_bonds": 0}, "structure_from_the_learned_potentials": {"cell_angstrom": [10.5, 10.5, 31.0], "elements": "O Si O Si O O Si Si O Si O Si O O O O Si O O O O Si Si O O O Si O O O O O Si O O O O Si O O O O Si O O Si Si Si O O O Si O O Si O O O O O O Si Si O O O O O Si Si Si Si O O O O O Hf O Hf O Hf O O O O Hf O O O Hf O O O Hf Hf O O O O O Hf O O O Hf O O O O O Hf Hf Hf Hf Hf Hf O O Hf O O O O Hf Hf O Hf O O Hf O Hf O O O O Hf Hf Hf O O O O O Nb O Nb O O Nb O O O O O O Nb O O Nb O O O O O O O O O O Nb O Nb O O Nb O Nb Nb Nb O Nb O O O", "tags": "110001111000001110101000011001101010100010010100000011001001111111111100121211121111221212211211111221221222122112122122212212122222111122121211111111111111111111111111111111111111111111", "positions_angstrom": [[5.87, 9.558, 12.046], [6.93, 2.263, 10.966], [5.775, 4.204, 5.332], [0.482, 7.724, 5.975], [7.397, 4.171, 7.342], [2.905, 3.635, 9.724], [5.62, 10.38, 10.674], [3.803, 7.932, 14.544], [7.058, 3.442, 12.045], [7.151, 4.893, 5.895], [1.87, 5.605, 8.21], [2.647, 4.184, 8.221], [4.549, 8.046, 6.233], [10.038, 4.964, 7.207], [6.971, 2.693, 9.42], [7.436, 5.312, 10.001], [6.405, 6.52, 9.619], [0.224, 9.252, 5.431], [7.491, 7.739, 9.589], [6.677, 8.81, 7.346], [5.578, 1.42, 11.172], [1.114, 0.074, 5.883], [10.056, 5.0, 5.575], [2.691, 8.866, 8.136], [0.391, 0.531, 7.252], [9.04, 5.685, 12.084], [3.151, 4.12, 11.247], [0.072, 7.45, 7.551], [1.223, 1.496, 5.102], [10.067, 5.918, 9.664], [0.31, 1.457, 11.766], [8.544, 4.627, 5.071], [2.909, 9.283, 9.671], [0.797, 4.043, 5.095], [2.31, 3.196, 12.231], [3.434, 2.932, 5.386], [6.832, 10.216, 9.603], [5.918, 7.465, 6.864], [4.088, 4.281, 7.485], [10.306, 6.548, 5.093], [9.053, 2.432, 17.317], [8.363, 1.619, 7.437], [0.286, 5.98, 8.231], [9.502, 3.59, 10.61], [2.669, 10.062, 5.937], [5.824, 4.021, 12.904], [9.507, 0.617, 8.059], [7.537, 9.067, 8.692], [5.611, 6.534, 8.156], [2.092, 7.518, 5.923], [8.942, 9.605, 8.164], [4.738, 3.371, 6.289], [0.614, 0.646, 14.685], [9.975, 1.29, 9.424], [7.131, 2.637, 7.826], [1.788, 3.089, 7.349], [6.34, 5.53, 13.308], [5.706, 2.26, 7.059], [6.842, 6.506, 5.927], [3.96, 7.158, 13.105], [4.282, 10.098, 9.837], [9.624, 1.998, 10.8], [3.796, 6.923, 11.502], [5.246, 6.712, 10.756], [2.777, 5.684, 11.31], [2.991, 8.105, 10.764], [0.491, 3.376, 14.1], [1.634, 10.186, 10.122], [1.16, 0.055, 11.602], [8.972, 5.132, 10.567], [1.808, 2.898, 5.711], [3.081, 8.616, 6.571], [0.369, 4.117, 18.98], [1.97, 9.002, 25.925], [7.91, 2.531, 20.7], [5.47, 9.0, 25.921], [0.432, 9.209, 20.596], [0.527, 7.438, 21.806], [8.208, 6.404, 17.3], [3.721, 2.602, 25.487], [5.925, 4.467, 19.668], [3.339, 7.371, 17.907], [9.125, 7.921, 22.178], [7.792, 10.252, 14.645], [3.723, 4.072, 24.096], [7.222, 4.071, 24.105], [7.467, 7.035, 21.858], [1.979, 6.559, 25.87], [5.097, 8.922, 14.594], [0.22, 4.075, 24.109], [7.22, 2.598, 25.492], [7.094, 8.937, 17.464], [7.02, 10.109, 20.136], [8.97, 6.558, 25.877], [9.412, 2.723, 19.374], [7.096, 0.846, 21.658], [2.482, 8.116, 22.008], [5.402, 10.499, 22.343], [6.17, 4.17, 16.917], [1.974, 3.751, 25.917], [7.224, 1.346, 23.906], [3.837, 1.365, 21.836], [3.729, 6.6, 23.911], [0.213, 1.349, 23.911], [2.051, 9.045, 17.874], [5.473, 5.189, 24.393], [0.218, 9.32, 24.111], [7.223, 6.598, 23.914], [8.284, 5.208, 22.035], [3.719, 9.32, 24.104], [8.968, 3.749, 25.925], [6.217, 8.56, 19.315], [1.675, 4.167, 20.716], [3.722, 7.851, 25.498], [0.21, 0.683, 21.513], [0.22, 7.854, 25.505], [8.97, 5.19, 24.401], [0.246, 2.679, 21.031], [5.472, 1.306, 25.857], [7.221, 7.85, 25.501], [3.719, 1.345, 23.905], [8.941, 0.229, 22.304], [7.223, 9.318, 24.107], [5.472, 6.556, 25.871], [4.847, 2.799, 16.031], [0.219, 2.602, 25.495], [1.729, 6.156, 17.93], [5.471, 10.434, 24.388], [0.222, 6.601, 23.919], [8.968, 9.002, 25.929], [1.969, 10.438, 24.394], [5.468, 3.748, 25.918], [0.227, 9.752, 18.658], [1.572, 0.798, 18.919], [5.466, 7.928, 21.318], [8.482, 4.656, 18.971], [1.969, 1.31, 25.862], [8.969, 10.438, 24.395], [6.677, 4.043, 21.416], [1.974, 5.191, 24.395], [0.147, 6.286, 20.228], [8.967, 1.307, 25.868], [5.451, 5.479, 22.262], [5.668, 2.446, 21.92], [1.033, 2.86, 16.556], [8.523, 8.208, 16.615], [7.902, 7.967, 12.707], [3.861, 6.933, 21.709], [3.499, 4.252, 16.448], [3.236, 2.16, 14.724], [8.154, 1.08, 16.193], [0.292, 9.366, 12.334], [9.945, 7.876, 18.045], [2.388, 8.749, 14.455], [9.988, 8.326, 15.114], [5.38, 6.756, 18.106], [9.326, 10.14, 17.019], [6.633, 5.361, 18.209], [2.046, 0.338, 22.234], [4.146, 0.841, 19.921], [1.966, 4.256, 17.485], [10.428, 5.085, 16.752], [8.853, 5.022, 14.782], [8.239, 1.376, 11.339], [6.435, 1.439, 16.541], [3.689, 7.174, 15.943], [7.45, 7.532, 15.058], [8.647, 2.277, 14.865], [1.925, 5.597, 22.173], [2.81, 3.78, 19.048], [4.383, 9.053, 18.608], [9.912, 5.898, 18.46], [3.447, 6.517, 19.984], [6.764, 9.067, 13.686], [2.915, 3.058, 21.633], [7.434, 7.009, 19.828], [0.673, 9.392, 14.206], [5.543, 3.209, 14.23], [9.951, 3.532, 15.614], [1.859, 2.04, 13.654], [8.041, 6.194, 13.619], [3.859, 1.301, 17.085], [3.283, 0.226, 18.43], [2.352, 0.399, 12.645], [4.666, 4.081, 11.791], [9.665, 0.746, 19.624]]}, "structure_after_r2SCAN": {"cell_angstrom": [10.5, 10.5, 31.0], "elements": "O Si O Si O O Si Si O Si O Si O O O O Si O O O O Si Si O O O Si O O O O O Si O O O O Si O O O O Si O O Si Si Si O O O Si O O Si O O O O O O Si Si O O O O O Si Si Si Si O O O O O Hf O Hf O Hf O O O O Hf O O O Hf O O O Hf Hf O O O O O Hf O O O Hf O O O O O Hf Hf Hf Hf Hf Hf O O Hf O O O O Hf Hf O Hf O O Hf O Hf O O O O Hf Hf Hf O O O O O Nb O Nb O O Nb O O O O O O Nb O O Nb O O O O O O O O O O Nb O Nb O O Nb O Nb Nb Nb O Nb O O O", "tags": "110001111000001110101000011001101010100010010100000011001001111111111100121211121111221212211211111221221222122112122122212212122222111122121211111111111111111111111111111111111111111111", "positions_angstrom": [[5.79, 9.551, 12.016], [6.906, 2.274, 10.965], [5.775, 4.204, 5.332], [0.482, 7.724, 5.975], [7.397, 4.171, 7.342], [2.903, 3.618, 9.712], [5.601, 10.388, 10.653], [3.699, 7.918, 14.5], [7.005, 3.458, 12.039], [7.151, 4.893, 5.895], [1.87, 5.605, 8.21], [2.647, 4.184, 8.221], [4.549, 8.046, 6.233], [10.038, 4.964, 7.207], [6.97, 2.695, 9.416], [7.422, 5.312, 9.99], [6.397, 6.523, 9.621], [0.224, 9.252, 5.431], [7.486, 7.737, 9.582], [6.677, 8.81, 7.346], [5.56, 1.426, 11.152], [1.114, 0.074, 5.883], [10.056, 5.0, 5.575], [2.691, 8.866, 8.136], [0.391, 0.531, 7.252], [8.993, 5.728, 12.077], [3.1, 4.14, 11.231], [0.072, 7.45, 7.551], [1.223, 1.496, 5.102], [10.062, 5.924, 9.661], [0.285, 1.485, 11.752], [8.544, 4.627, 5.071], [2.906, 9.315, 9.662], [0.797, 4.043, 5.095], [2.185, 3.276, 12.198], [3.434, 2.932, 5.386], [6.83, 10.214, 9.601], [5.918, 7.465, 6.864], [4.088, 4.281, 7.485], [10.306, 6.548, 5.093], [8.879, 2.525, 17.304], [8.363, 1.619, 7.437], [0.286, 5.98, 8.231], [9.475, 3.609, 10.606], [2.669, 10.062, 5.937], [5.773, 4.035, 12.904], [9.507, 0.617, 8.059], [7.537, 9.067, 8.692], [5.611, 6.534, 8.156], [2.092, 7.518, 5.923], [8.942, 9.605, 8.164], [4.738, 3.371, 6.289], [0.579, 0.651, 14.662], [9.946, 1.289, 9.431], [7.131, 2.637, 7.826], [1.788, 3.089, 7.349], [6.288, 5.552, 13.274], [5.706, 2.26, 7.059], [6.842, 6.506, 5.927], [3.908, 7.104, 13.09], [4.28, 10.13, 9.782], [9.593, 2.02, 10.797], [3.776, 6.934, 11.478], [5.23, 6.717, 10.744], [2.752, 5.711, 11.222], [2.999, 8.158, 10.775], [0.362, 3.381, 14.072], [1.632, 10.222, 10.102], [1.147, 0.088, 11.581], [8.955, 5.156, 10.57], [1.808, 2.898, 5.711], [3.081, 8.616, 6.571], [0.187, 4.198, 18.95], [1.725, 9.149, 25.891], [7.666, 2.661, 20.672], [5.225, 9.147, 25.887], [0.199, 9.301, 20.568], [0.3, 7.54, 21.773], [8.074, 6.505, 17.261], [3.476, 2.749, 25.453], [5.742, 4.606, 19.644], [3.164, 7.495, 17.874], [8.897, 8.038, 22.137], [7.648, 10.258, 14.705], [3.478, 4.219, 24.062], [6.977, 4.218, 24.071], [7.244, 7.158, 21.821], [1.734, 6.706, 25.835], [4.977, 8.926, 14.55], [-0.025, 4.222, 24.074], [6.975, 2.745, 25.458], [6.962, 9.041, 17.426], [6.822, 10.239, 20.099], [8.725, 6.705, 25.842], [9.192, 2.848, 19.377], [6.856, 0.982, 21.627], [2.248, 8.241, 21.985], [5.166, 10.626, 22.306], [6.009, 4.307, 16.902], [1.729, 3.898, 25.883], [6.979, 1.492, 23.871], [3.594, 1.47, 21.806], [3.484, 6.747, 23.877], [-0.032, 1.496, 23.876], [1.878, 9.172, 17.833], [5.228, 5.336, 24.359], [-0.027, 9.467, 24.077], [6.978, 6.745, 23.88], [8.05, 5.33, 22.008], [3.474, 9.467, 24.07], [8.723, 3.896, 25.891], [6.032, 8.695, 19.274], [1.442, 4.268, 20.713], [3.477, 7.998, 25.464], [-0.027, 0.793, 21.481], [-0.025, 8.001, 25.47], [8.725, 5.337, 24.367], [-0.008, 2.801, 21.028], [5.227, 1.453, 25.823], [6.976, 7.997, 25.467], [3.474, 1.492, 23.871], [8.698, 0.366, 22.264], [6.978, 9.464, 24.073], [5.227, 6.703, 25.836], [4.716, 2.917, 16.032], [-0.026, 2.749, 25.461], [1.563, 6.258, 17.897], [5.226, 10.581, 24.354], [-0.023, 6.748, 23.885], [8.723, 9.148, 25.895], [1.724, 10.584, 24.36], [5.223, 3.895, 25.884], [0.055, 9.859, 18.643], [1.399, 0.888, 18.963], [5.259, 8.081, 21.271], [8.313, 4.774, 18.932], [1.724, 1.457, 25.828], [8.724, 10.585, 24.361], [6.433, 4.162, 21.411], [1.728, 5.338, 24.361], [-0.068, 6.407, 20.166], [8.722, 1.454, 25.834], [5.206, 5.632, 22.212], [5.411, 2.576, 21.9], [0.885, 2.913, 16.562], [8.386, 8.316, 16.565], [7.826, 8.01, 12.699], [3.653, 7.092, 21.675], [3.338, 4.357, 16.44], [3.128, 2.292, 14.69], [7.993, 1.157, 16.207], [0.238, 9.412, 12.279], [9.804, 7.978, 17.975], [2.28, 8.716, 14.333], [9.859, 8.364, 15.059], [5.2, 6.885, 18.07], [9.202, 10.232, 16.983], [6.47, 5.503, 18.2], [1.807, 0.46, 22.196], [3.97, 0.961, 19.891], [1.816, 4.354, 17.483], [10.32, 5.149, 16.706], [8.762, 5.055, 14.763], [8.216, 1.397, 11.354], [6.273, 1.542, 16.551], [3.536, 7.204, 15.913], [7.305, 7.563, 15.027], [8.556, 2.269, 14.842], [1.668, 5.73, 22.13], [2.638, 3.93, 19.069], [4.22, 9.196, 18.521], [9.766, 5.992, 18.396], [3.245, 6.72, 19.937], [6.662, 9.085, 13.686], [2.666, 3.169, 21.632], [7.228, 7.129, 19.783], [0.578, 9.405, 14.158], [5.496, 3.238, 14.236], [9.837, 3.555, 15.61], [1.76, 2.092, 13.618], [7.973, 6.236, 13.609], [3.665, 1.476, 17.081], [3.106, 0.355, 18.401], [2.329, 0.45, 12.622], [4.598, 4.076, 11.809], [9.476, 0.868, 19.576]]}, "run_times": ["melt and quench of 2 cells with the learned potential PET-MAD, 64 runs (186 atoms): 3,165 to 6,610 s each on 4 vCPUs (AMD EPYC, Intel Xeon).", "r²SCAN relaxation, 128 runs (186 atoms): 113 to 1,153 s each on 16 vCPUs (AMD EPYC, Intel Xeon).", "HSE06 single point, 4 runs (186 atoms): 591 to 1,228 s each on 16 vCPUs (AMD EPYC, Intel Xeon)."]}